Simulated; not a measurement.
{"formula": "Ba2SiSe4", "space_group": "P2_1/m", "property": "vacancy", "of": {"defect": "Se vacancy", "site": ["Se", "4f", 0.0112, 0.5052, 0.277], "charge": 0}, "method": {"name": "r²SCAN+rVV10 supercell, relaxed in a fixed cell", "program": "dft", "known_error": "In 25 pure metals the vacancy's energy was 0.3 eV from the measured one on average and up to 1.1 eV off, and five vacancies other than O's in compounds with a gap were 0.2 to 1.1 eV too low; no alloy or metallic compound was checked, and of magnetic compounds only two oxides, whose O vacancies were 0.3 and 0.9 eV too high."}, "notes": ["It is in a supercell of 84 atoms that repeats every 14.1 Å.", "In the compound the chemical potential of Se is at most its element's, and wherever it is lower, the vacancy costs less by as much.", "Only the neutral defect was calculated, though in a crystal with a gap a charged one may cost less.", "An element's sites are numbered in the order in which the structure lists them.", "The remaining notes are on the crystal's structure and ground state.", "The gap in r²SCAN+rVV10 is typically 20 to 30% too narrow, by our tests."], "caution": "The crystal's structure or ground state is in some doubt; see the notes after the results.", "values": {"formation_energy_with_its_atom_put_in_its_element_eV": 2.61, "the_same_with_no_atom_moved_eV": 3.17, "element_as": "trigonal Se (space group P3_121)", "change_of_net_moment_muB": 0.0}, "structure": {"cell": {"a": 6.878, "b": 7.03, "c": 9.194, "beta": 109.24}, "sites": [["Ba", "2e", 0.2088, 0.25, 0.0415], ["Ba", "2e", 0.2956, 0.25, 0.5813], ["Si", "2e", 0.8007, 0.25, 0.2148], ["Se", "2e", 0.589, 0.25, 0.3595], ["Se", "2e", 0.6444, 0.25, 0.9534], ["Se", "4f", 0.0112, 0.5052, 0.277]], "relaxed_in": "r²SCAN+rVV10", "starting_structure": "a calculated one from the Materials Project"}, "ground_state": {"method": "r²SCAN+rVV10", "program": "dft", "energy_above_hull_meV_per_atom": 0, "magnetic_order": "none"}, "notes_on_the_results": {"notes": ["Of the sites that DFT relaxed, the cheapest is Se3.", "Relaxing moves the nearest atom, Si, by 0.42 Å inwards.", "The crystal's gap in r²SCAN+rVV10 is 2.76 eV, and the vacancy leaves 2.0 electrons in it, about 0.4 eV above the valence band.", "A learned potential (PET-OMat) gave DFT its first guesses, and found no other low minimum by pushing the atoms around this vacancy. From the undistorted crystal, DFT reached the same energy. Also relaxed: Se1, 0.16 eV higher (its largest move is Si's 0.40 Å, its shortest new contact is Ba–Si at 3.38 Å and its highest filled level lies about 0.5 eV above the valence band); Se2, 0.26 eV higher (its largest move is Si's 0.46 Å, its shortest new contact is Ba–Si at 3.42 Å and its highest filled level lies about 0.6 eV above the valence band).", "The remaining notes are on the crystal's structure and ground state.", "Learned potentials relaxed some other structures of this formula and put them higher, and DFT didn't calculate them, so one may still be lower."]}, "run_times": {"this_property": ["The learned potential PET-OMat, relaxations of a supercell with a vacancy (83 atoms, 3 defect positions): 41 s on 16 vCPUs (AMD EPYC).", "r²SCAN+rVV10 relaxation in a fixed cell, 4 runs (4 k-points): from 5 s (83 atoms, 5 steps) to 6 s (83 atoms, 8 steps) on one H100 GPU, summing to 20 s.", "r²SCAN+rVV10 relaxation in a fixed cell, 3 runs (83 atoms, 4 k-points): from 37 s (8 steps) to 66 s (4 steps) on 16 vCPUs, summing to 2.4 min.", "r²SCAN+rVV10 single point (83 atoms, 4 k-points, spin-polarised): 5 s on one H100 GPU.", "r²SCAN+rVV10 single point, 3 runs (83 atoms, 4 k-points, spin-polarised): 35 s to 2.0 min each on 16 vCPUs, summing to 4.5 min.", "r²SCAN+rVV10 single point, 14 runs: from 14 s (14 atoms, 24 k-points) to 4.6 min (83 atoms, 4 k-points, spin-polarised) on 4 vCPUs, summing to 34 min.", "Together these used 4.3 vCPU-hours and 24 s of an H100.", "Its runs, timed or not, include those on the perfect crystal, but not any shared ones behind its element's energy."]}}